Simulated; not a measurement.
{"formula": "CoV5O12", "space_group": "P1", "property": "band gap and magnetic moments under pressure", "method": {"name": "r²SCAN+U (U = 2.3 eV on Co and 1 eV on V), from cells of slightly less and more volume with the shape and atoms relaxed, at 0 K", "program": "dft", "known_error": "In our tests of r²SCAN on nine mostly stiff crystals without moments, the gap's dE/d ln V was on average 1.0 eV from the measured one and its dE/dP 7 meV per GPa, though a soft crystal's error per GPa can be many times that, and those tests say nothing of a magnet's slopes."}, "notes": ["The remaining notes are on the crystal's structure and ground state.", "In our tests on oxides, the gap in r²SCAN with a U missed measured ones by 0.5 eV on average, and was about as often too wide as too narrow.", "r²SCAN+U can choose the wrong magnetic order, or give one to a crystal that really has none.", "With a U, an order of the d orbitals can distort a crystal far more than it really does."], "structure": {"cell": {"a": 5.761, "b": 6.696, "c": 6.713, "alpha": 83.94, "beta": 74.88, "gamma": 74.65}, "sites": [["Co", "1a", 0, 0, 0], ["V", "1a", 0.0046, 0.8864, 0.5236], ["V", "1a", 0.4861, 0.2945, 0.301], ["V", "1a", 0.4972, 0.1735, 0.8275], ["V", "1a", 0.5096, 0.7012, 0.7016], ["V", "1a", 0.9885, 0.4756, 0.1194], ["O", "1a", 0.0149, 0.0087, 0.2964], ["O", "1a", 0.1165, 0.2787, 0.9525], ["O", "1a", 0.187, 0.4415, 0.2877], ["O", "1a", 0.3048, 0.7456, 0.5363], ["O", "1a", 0.3932, 0.8936, 0.875], ["O", "1a", 0.4733, 0.182, 0.5352], ["O", "1a", 0.5223, 0.4655, 0.8118], ["O", "1a", 0.6001, 0.1234, 0.1072], ["O", "1a", 0.6888, 0.4606, 0.2585], ["O", "1a", 0.8085, 0.7161, 0.5571], ["O", "1a", 0.8801, 0.0504, 0.7229], ["O", "1a", 0.9741, 0.7047, 0.0002]], "relaxed_in": "r²SCAN+U (U = 2.3 eV on Co and 1 eV on V)", "starting_structure": "a calculated one from the Alexandria database"}, "values": {"gap_slope_with_pressure_meV_per_GPa": -24.0, "gap_slope_with_log_volume_eV": 1.64, "least_direct_gap_slope_with_log_volume_eV": 1.21, "log_moment_slope_with_log_volume": -0.07, "hydrostatic_bulk_modulus_GPa": 68.2}, "ground_state": {"method": "r²SCAN+U", "program": "dft", "energy_above_hull_meV_per_atom": 43, "band_gap_eV": 0.33, "magnetic_order": "ferromagnetic"}, "notes_on_the_results": {"notes": ["With 1% less and more volume (steps of 0.01 in ln V), and the shape and atoms relaxed, in the same magnetic order, the pressure changes by +0.69 and −0.67 GPa, which is a bulk modulus of 68.2 GPa. Each 1% of volume changes a by 0.29%, b by 0.34% and c by 0.33%, and the angles too.", "The r²SCAN+U gap changes by −15 meV when squeezed and by +18 meV when stretched, so dE/d ln V is 1.64 eV and dE/dP is −24.0 meV per GPa.", "The least direct gap changes by −11 meV when squeezed and by +13 meV when stretched, so its dE/d ln V is 1.21 eV and its dE/dP is −17.8 meV per GPa.", "The integral of the spin density's size, which is 0.37 μB per atom, changes by +0.07% when squeezed and by −0.08% when stretched, so d ln m/d ln V is −0.07. The net moment doesn't change.", "The remaining notes are on the crystal's structure and ground state.", "The crystal's structure is within 0.1 Å of space group C2.", "The crystal's relaxation began in space group C2 with 18 atoms in the primitive cell, and didn't keep that symmetry."]}, "run_times": {"this_property": ["r²SCAN+U relaxation in a fixed cell, 11 runs (18 atoms, 175 k-points, spin-polarised): from 60 s (1 step) to 3.8 min (7 steps) on 16 vCPUs (AMD EPYC), summing to 28 min.", "r²SCAN+U single point with band energies, 3 runs (18 atoms, 175 k-points, bands at 72 k-points, spin-polarised): 55 to 82 s each on 16 vCPUs (AMD EPYC), summing to 3.6 min.", "Together these used 8.5 vCPU-hours."]}}